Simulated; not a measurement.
{"formula": "Sc3Zr3CuTe2", "space_group": "P-62m", "property": "plasma frequency and Fermi velocity", "method": {"name": "r²SCAN", "program": "The DFT code and BoltzTraP2 26.3.1", "known_error": "In our tests on 28 metals, its plasma frequencies missed the measured ones by 13% in the median and were mostly too high, most of all in the magnets Fe and FeSn, at 1.7 and 2.6 times the measured."}, "notes": ["BoltzTraP2 interpolated the bands from 108 irreducible k-points. The sums over the Fermi surface are at 300 K, without spin–orbit coupling. The plasma frequency is Drude's, unscreened. All electrons are taken to have one mean free path λ, which isn't calculated. Correlations that make electrons heavier are left out."], "values": {"plasma_frequency_eV": 2.52, "rms_fermi_velocity_1e5_m_per_s": 2.38, "resistivity_times_mean_free_path_1e-16_ohm_m2": 20.2, "lowest_plasma_frequency_eV": 1.9, "highest_plasma_frequency_eV": 3.44, "resistivity_times_mean_free_path_along_best_axis_1e-16_ohm_m2": 11.0, "resistivity_times_mean_free_path_along_worst_axis_1e-16_ohm_m2": 34.7}, "structure": {"cell": {"a": 7.714, "c": 3.842}, "sites": [["Sc", "3f", 0.3982, 0, 0], ["Zr", "3g", 0.7638, 0, 0.5], ["Cu", "1a", 0, 0, 0], ["Te", "2d", "1/3", "2/3", 0.5]], "relaxed_in": "r²SCAN", "starting_structure": "a calculated one from the Open Quantum Materials Database"}, "ground_state": {"method": "r²SCAN", "program": "dft", "energy_above_hull_meV_per_atom": 27, "magnetic_order": "none"}, "notes_on_the_results": {"notes": ["The plasma frequency is 1.90 eV in the ab plane and 3.44 along c, with a root mean square of 2.52. On their own k-mesh, these sums have 0.94 states per eV and atom at the Fermi level.", "The resistivity times λ is 34.7 × 10⁻¹⁶ Ω m² in the ab plane and 11.0 along c, with a harmonic mean of 20.2."]}, "run_times": {"this_property": ["r²SCAN single point with band energies, 2 runs (9 atoms, 250 k-points): 37 s (bands at 49 k-points) and 54 s (bands at 108 k-points) on 4 vCPUs (Intel Xeon).", "r²SCAN single point with band energies (9 atoms, 250 k-points, bands at 320 k-points): 25 s on 16 vCPUs (AMD EPYC).", "BoltzTraP2, band interpolation and Boltzmann transport, 2 runs (9 atoms, 7 bands): 3 s (49 irreducible k-points) and 3 s (108 irreducible k-points) on 4 vCPUs (AMD EPYC).", "Together these used 13 vCPU-minutes."]}}